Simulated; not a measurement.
{"material": "Im-3m Cr(100) on P-6m2 MoP(10-10)", "family": "joints between two conductors", "design": {"substrate": "MoP", "film": "Cr", "fit": 1}, "method": "One abrupt interface between two stoichiometric slabs in vacuum, at 0 K, with the film strained to the substrate. Indices are on the axes of each space group's standard setting. Each crystal was relaxed beforehand in r²SCAN+rVV10 in VASP. The learned potential PET-MAD ranked its faces and endings, and with D3 chose the arrangement, and but for magnetic metals and some other magnets set the film's thinning and inner displacements and each slab's far face, which DFT holds as they are. r²SCAN+rVV10 in our DFT code (PAW, 480 eV, dipole correction) relaxed up to 6 Å on each side of the interface, and the same atoms of each slab alone, for up to three pairs of endings. The values are those of the pair with the highest work of separation less the cost of its two cuts, which is the potential's less what the bare slabs gain in DFT.", "check_against_measurements": {"summary": "The works were compared with published values for 30 pairs. The 6 pairs of solid elements, whose values rest on estimated surface energies, were 0.27 J/m² off (root mean square), but the 24 of a metal on a carbide, nitride or boride, mostly measured as liquid drops and then raised by 28% (the median by which the solid metals' calculated surface energies exceed their liquids' measured surface tensions), were 1.3 J/m² too high on average, and their differences hardly beat predicting none (1.15 against 1.26 J/m²). The work functions of 41 faces, nearly all of elements, were 0.31 eV off, and 0.11 eV too low on average. Works between other compounds, and the distance, are unchecked. About a fifth of the library was added after this comparison: most of its magnets, ordered alloys and semimetals, every crystal of over 24 atoms, and those with Pr, Nd or a noble gas.", "properties": {"work of separation": {"bar": "missed, with an error in a change of 1.18 J/m², against a bar of 0.45 and 1.44 for predicting no change", "least_change_taken_as_resolved": "1.45 J/m²"}, "contact potential": {"bar": "missed, with an error in a change of 0.41 eV, against a bar of 0.30 and 0.82 for predicting no change", "least_change_taken_as_resolved": "0.45 eV"}}}, "warnings": ["r²SCAN makes chromium's moments several times too large, and its real order is a spin-density wave, so these values needn't be real chromium's.", "Chromium's calculated lattice constant is 2.3% over the measured one, so the strains aren't real chromium's.", "Nothing tests how far the two crystals would react in time, or whether this interface could be grown. Other faces, endings or oxygen contents can give very different values."], "substrate": {"formula": "MoP", "space_group": "P-6m2", "lattice_lengths_A": [3.229, 3.229, 3.18], "face": "(10-10)", "cells_in_the_ending": 1, "outer_planes_before_relaxing": "P, Mo at 0.9 Å, P at 2.8 Å", "on_the_relaxed_bare_face": "each element's outermost atom lies at a depth of 0.0 Å for P and 1.0 Å for Mo", "bare_work_function_eV": 5.4}, "film": {"formula": "Cr", "space_group": "Im-3m", "lattice_lengths_A": [2.951, 2.951, 2.951], "face": "(100)", "cells_in_the_ending": 1, "outer_planes_before_relaxing": "Cr, Cr at 1.5 Å, Cr at 3.0 Å", "space_group_note": "The group is that without the spins. The cell was relaxed in a magnetic order of lower symmetry.", "note": "The lattice lengths are the unstrained crystal's, and the bare levels the strained film's.", "bare_work_function_eV": 3.82}, "fit": "5 cells of Cr(100) on 4 of MoP(10-10), with [02-1] along [0001], in 41.1 Å² and 80 atoms; the film is strained by −2.1% and −3.6% in the plane and +3.1% along its normal", "values": {"work_of_separation_J_per_m2": 3.49, "shortest_distance_across_A": 2.26, "contact_potential_eV": -1.58}, "standard_errors": {}, "definitions": {"work_of_separation_J_per_m2": "The energy to part the interface into two relaxed slabs, with the film still strained.", "shortest_distance_across_A": "The shortest distance between an atom of the substrate and one of the film.", "contact_potential_eV": "The film's work function less the substrate's, on the bare faces that join."}, "search": ["the learned potential PET-MAD, with D3's dispersion, relaxed 32 placings, and has a work of separation of 4.46 J/m² for this one", "MoP ends, before relaxing and in one cell of its face, in P, Mo at 0.9 Å, P at 2.8 Å", "Cr ends, before relaxing and in one cell of its face, in Cr, Cr at 1.5 Å, Cr at 3.0 Å", "the potential has no spin, and was given V in place of Cr", "in the search, magnetic Cr kept its bulk's structure throughout"], "other_endings": [], "bonding": "shortest distance across 2.26 Å (Cr–P, the film's atom first); contacts within 1.17 times their covalent radii and 0.7 Å of both atoms' shortest: Cr–P 21.9 per nm² at 2.26–2.62 Å, Cr–Mo 9.7 per nm² at 3.04–3.08 Å", "magnetism": ["bulk Cr is antiferromagnetic, with 2.7 µB on Cr, which came lowest from 3 collinear starts in VASP's r²SCAN before it was relaxed, by 293 meV for each magnetic atom; longer and non-collinear orders weren't tried, and the real crystal's may differ", "in our DFT code's spheres, which differ from VASP's, its magnetic atoms nearest the interface have 2.4 to 2.7 µB on Cr, against 3.2 µB on Cr at the bare face; inside the slab they have 2.4 µB on Cr", "Cr's cells are counted as magnetic ones, and its slab's moments needn't cancel", "with spins started as in the bulk, the joined cell has −3.2 µB, and its parts 0.0"], "moments_of_the_structures_atoms_bohr_magnetons": [0.0, -0.0, 0.0, -0.0, 0.01, -0.0, 0.01, -0.0, -0.01, -0.05, 0.0, -0.0, 0.0, -0.0, 0.02, -0.0, -0.0, -0.0, -0.02, -0.03, 0.0, -0.0, 0.0, -0.0, 0.02, -0.0, 0.01, -0.0, -0.02, -0.05, 0.0, -0.0, 0.0, -0.0, 0.01, -0.0, -0.0, -0.0, -0.01, -0.05, -3.23, 2.57, -2.4, 2.35, -2.31, 2.31, -2.39, 2.67, -3.23, 2.57, -2.39, 2.35, -2.31, 2.33, -2.41, 2.43, -3.23, 2.57, -2.4, 2.35, -2.31, 2.31, -2.4, 2.68, -3.23, 2.57, -2.38, 2.35, -2.29, 2.31, -2.43, 2.71, -3.23, 2.57, -2.39, 2.35, -2.31, 2.32, -2.4, 2.68], "structure": {"cell_A": [[6.36, 0.0, 0.0], [0.0, 6.458, 0.0], [0.0, 0.0, 38.4]], "symbols": "Mo P Mo P Mo P Mo P Mo P Mo P Mo P Mo P Mo P Mo P Mo P Mo P Mo P Mo P Mo P Mo P Mo P Mo P Mo P Mo P Cr Cr Cr Cr Cr Cr Cr Cr Cr Cr Cr Cr Cr Cr Cr Cr Cr Cr Cr Cr Cr Cr Cr Cr Cr Cr Cr Cr Cr Cr Cr Cr Cr Cr Cr Cr Cr Cr Cr Cr", "substrate_atoms": 40, "positions_from_the_learned_potential_A": [[6.36, 3.23, 7.03], [1.59, 1.61, 7.73], [6.36, 1.61, 9.64], [1.59, 0.0, 10.56], [0.0, 3.23, 12.43], [1.59, 1.61, 13.36], [6.36, 1.58, 15.21], [1.67, 6.45, 16.17], [0.09, 0.11, 17.9], [1.89, 1.69, 18.76], [6.36, 6.46, 7.03], [1.59, 4.84, 7.73], [6.36, 4.84, 9.64], [1.59, 3.23, 10.56], [0.0, 6.46, 12.43], [1.59, 4.84, 13.36], [6.35, 4.87, 15.2], [1.55, 3.24, 16.07], [6.33, 3.13, 17.88], [1.26, 4.83, 18.92], [3.18, 3.23, 7.03], [4.77, 1.61, 7.73], [3.18, 1.61, 9.64], [4.77, 0.0, 10.56], [3.18, 3.23, 12.43], [4.77, 1.61, 13.36], [3.19, 1.61, 15.21], [4.74, 6.45, 16.26], [3.22, 6.26, 18.14], [5.67, 1.46, 19.62], [3.18, 6.46, 7.03], [4.77, 4.84, 7.73], [3.18, 4.84, 9.64], [4.77, 3.23, 10.56], [3.18, 6.46, 12.43], [4.77, 4.84, 13.36], [3.19, 4.85, 15.22], [4.76, 3.22, 16.13], [3.13, 3.37, 17.86], [4.53, 4.17, 19.53], [0.65, 5.32, 31.37], [1.29, 0.8, 29.85], [0.65, 5.32, 28.33], [1.29, 0.8, 26.81], [0.65, 5.32, 25.29], [1.29, 0.8, 23.76], [0.65, 5.32, 22.24], [1.29, 0.8, 20.72], [1.92, 2.74, 31.37], [2.56, 4.68, 29.85], [1.92, 2.74, 28.33], [2.56, 4.68, 26.81], [1.92, 2.74, 25.29], [2.56, 4.68, 23.76], [1.92, 2.74, 22.24], [2.56, 4.68, 20.72], [4.47, 4.03, 31.37], [5.1, 5.97, 29.85], [4.47, 4.03, 28.33], [5.1, 5.97, 26.81], [4.47, 4.03, 25.29], [5.1, 5.97, 23.76], [4.47, 4.03, 22.24], [5.1, 5.97, 20.72], [5.74, 1.45, 31.37], [0.02, 3.39, 29.85], [5.74, 1.45, 28.33], [0.02, 3.39, 26.81], [5.74, 1.45, 25.29], [0.02, 3.39, 23.76], [5.74, 1.45, 22.24], [0.02, 3.39, 20.72], [3.2, 0.16, 31.37], [3.83, 2.09, 29.85], [3.2, 0.16, 28.33], [3.83, 2.09, 26.81], [3.2, 0.16, 25.29], [3.83, 2.09, 23.76], [3.2, 0.16, 22.24], [3.83, 2.09, 20.72]], "relaxed_positions_A": [[6.36, 3.23, 7.03], [1.59, 1.61, 7.73], [6.36, 1.61, 9.64], [1.59, 0.0, 10.56], [0.0, 3.23, 12.43], [1.59, 1.61, 13.36], [6.36, 1.61, 15.22], [1.59, 6.46, 16.15], [-0.01, 0.05, 17.98], [1.59, 1.62, 18.96], [6.36, 6.46, 7.03], [1.59, 4.84, 7.73], [6.36, 4.84, 9.64], [1.59, 3.23, 10.56], [0.0, 6.46, 12.43], [1.59, 4.84, 13.36], [6.36, 4.84, 15.22], [1.59, 3.23, 16.14], [6.33, 3.2, 17.97], [1.58, 4.84, 18.87], [3.18, 3.23, 7.03], [4.77, 1.61, 7.73], [3.18, 1.61, 9.64], [4.77, 0.0, 10.56], [3.18, 3.23, 12.43], [4.77, 1.61, 13.36], [3.18, 1.62, 15.22], [4.77, 6.46, 16.15], [3.21, 6.49, 17.98], [4.79, 1.61, 19.27], [3.18, 6.46, 7.03], [4.77, 4.84, 7.73], [3.18, 4.84, 9.64], [4.77, 3.23, 10.56], [3.18, 6.46, 12.43], [4.77, 4.84, 13.36], [3.18, 4.85, 15.22], [4.77, 3.22, 16.15], [3.19, 3.18, 17.97], [4.77, 4.84, 18.95], [-0.26, 5.47, 31.49], [0.37, 0.95, 29.97], [-0.26, 5.47, 28.45], [0.37, 0.95, 26.93], [-0.26, 5.47, 25.45], [0.37, 0.95, 23.95], [-0.27, 5.48, 22.47], [0.38, 0.95, 20.89], [1.01, 2.89, 31.49], [1.65, 4.83, 29.97], [1.01, 2.89, 28.45], [1.65, 4.83, 26.93], [1.01, 2.89, 25.45], [1.65, 4.83, 23.99], [1.0, 2.89, 22.47], [1.64, 4.83, 21.13], [3.55, 4.18, 31.49], [4.19, 6.12, 29.97], [3.55, 4.18, 28.45], [4.19, 6.12, 26.93], [3.56, 4.18, 25.45], [4.19, 6.12, 23.95], [3.56, 4.18, 22.47], [4.19, 6.12, 20.87], [4.83, 1.6, 31.49], [-0.9, 3.54, 29.97], [4.83, 1.6, 28.45], [-0.9, 3.54, 26.93], [4.83, 1.6, 25.44], [-0.9, 3.53, 23.94], [4.82, 1.6, 22.42], [-0.91, 3.55, 20.87], [2.28, 0.31, 31.49], [2.92, 2.24, 29.97], [2.28, 0.31, 28.45], [2.92, 2.24, 26.93], [2.28, 0.31, 25.45], [2.92, 2.24, 23.94], [2.29, 0.31, 22.47], [2.89, 2.24, 20.87]], "largest_force_eV_per_A": 0.033}, "run_times": ["structure search with the learned potential PET-MAD and D3 (80 atoms): 160 s on 16 vCPUs (AMD EPYC).", "r²SCAN+rVV10 relaxation of a slab in our DFT code, 5 runs (40 to 80 atoms): 112 to 3,693 s each on 16 vCPUs (Intel Xeon).", "r²SCAN+rVV10 single point of a slab in our DFT code (80 atoms): 188 s on 60 vCPUs (AMD EPYC).", "r²SCAN+rVV10 single point of a slab in our DFT code, 2 runs (40 atoms): 50 to 72 s each on 16 vCPUs (Intel Xeon)."]}